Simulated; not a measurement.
{"formula": "RbLu(SO4)2", "space_group": "P2/c", "property": "Raman spectrum", "method": {"name": "harmonic modes at Γ, from force constants, Born charges and Raman tensors by perturbation theory in r²SCAN, with Placzek's formula for a powder's areas at 532 nm and 300 K, off resonance", "program": "The DFT code, with our own scripts for the modes, their symmetries and their areas", "known_error": "In our tests on 40 insulators, half of 110 measured Raman lines were met within 1.4%, and nine in ten within 7%; the line of largest area was the one that is measured strongest in 8 of 10 crystals (whose spectra we took from memory), and no efficiency was set against a measured one."}, "notes": ["Strongest means of largest area. Widths aren't calculated, and a narrow line may stand taller.", "Only a few kinds of bond are examined in naming a mode's motion, so it may also stretch others.", "The remaining notes are on the crystal's structure and ground state.", "The gap in r²SCAN is typically 20 to 30% too narrow, by our tests."], "values": {"lines_allowed_by_symmetry": 36, "strongest_line_cm-1": 1004, "strongest_line_percent_of_area": 26, "strongest_line_efficiency_1e-9_per_cm_per_sr": 54, "total_efficiency_1e-9_per_cm_per_sr": 200, "lines": [{"frequency_cm-1": 61, "symmetry": "Bg", "area_percent_of_strongest": "<1", "kinetic_energy_and_motion": "Rb 66%, Lu 20%"}, {"frequency_cm-1": 68, "symmetry": "Ag", "area_percent_of_strongest": "<1", "kinetic_energy_and_motion": "Rb 53%, Lu 24%, O 16%"}, {"frequency_cm-1": 82, "symmetry": "Bg", "area_percent_of_strongest": "<1", "kinetic_energy_and_motion": "Rb 90%"}, {"frequency_cm-1": 89, "symmetry": "Ag", "area_percent_of_strongest": 1, "kinetic_energy_and_motion": "Rb 46%, Lu 34%"}, {"frequency_cm-1": 92, "symmetry": "Bg", "area_percent_of_strongest": "<1", "kinetic_energy_and_motion": "O 37%, Lu 28%, Rb 25%"}, {"frequency_cm-1": 109, "symmetry": "Bg", "area_percent_of_strongest": 3, "kinetic_energy_and_motion": "O 76%; turns SO₄ groups"}, {"frequency_cm-1": 123, "symmetry": "Bg", "area_percent_of_strongest": "<1", "kinetic_energy_and_motion": "O 75%"}, {"frequency_cm-1": 127, "symmetry": "Ag", "area_percent_of_strongest": 11, "kinetic_energy_and_motion": "O 68%, S 27%; shifts SO₄ groups"}, {"frequency_cm-1": 137, "symmetry": "Bg", "area_percent_of_strongest": "<1", "kinetic_energy_and_motion": "Lu 83%"}, {"frequency_cm-1": 139, "symmetry": "Ag", "area_percent_of_strongest": 6, "kinetic_energy_and_motion": "O 85%; turns SO₄ groups"}, {"frequency_cm-1": 172, "symmetry": "Ag", "area_percent_of_strongest": 8, "kinetic_energy_and_motion": "O 86%; turns SO₄ groups"}, {"frequency_cm-1": 178, "symmetry": "Bg", "area_percent_of_strongest": 2, "kinetic_energy_and_motion": "O 79%, S 20%; shifts SO₄ groups"}, {"frequency_cm-1": 188, "symmetry": "Bg", "area_percent_of_strongest": "<1", "kinetic_energy_and_motion": "O 71%, S 18%; shifts SO₄ groups"}, {"frequency_cm-1": 196, "symmetry": "Ag", "area_percent_of_strongest": 5, "kinetic_energy_and_motion": "O 60%, Lu 24%, S 16%; shifts SO₄ groups"}, {"frequency_cm-1": 217, "symmetry": "Bg", "area_percent_of_strongest": 2, "kinetic_energy_and_motion": "O 58%, Lu 27%"}, {"frequency_cm-1": 224, "symmetry": "Ag", "area_percent_of_strongest": 16, "kinetic_energy_and_motion": "O 90%; turns SO₄ groups"}, {"frequency_cm-1": 235, "symmetry": "Bg", "area_percent_of_strongest": 6, "kinetic_energy_and_motion": "O 85%; turns SO₄ groups"}, {"frequency_cm-1": 237, "symmetry": "Ag", "area_percent_of_strongest": 27, "kinetic_energy_and_motion": "O 79%, S 20%"}, {"frequency_cm-1": 423, "symmetry": "Ag", "area_percent_of_strongest": 10, "kinetic_energy_and_motion": "O 100%; bends SO₄ groups"}, {"frequency_cm-1": 425, "symmetry": "Bg", "area_percent_of_strongest": 6, "kinetic_energy_and_motion": "O 100%; bends SO₄ groups"}, {"frequency_cm-1": 488, "symmetry": "Bg", "area_percent_of_strongest": 22, "kinetic_energy_and_motion": "O 99%; bends SO₄ groups"}, {"frequency_cm-1": 497, "symmetry": "Ag", "area_percent_of_strongest": 2, "kinetic_energy_and_motion": "O 99%; bends SO₄ groups"}, {"frequency_cm-1": 586, "symmetry": "Ag", "area_percent_of_strongest": 6, "kinetic_energy_and_motion": "O 77%, S 23%; bends SO₄ groups"}, {"frequency_cm-1": 591, "symmetry": "Bg", "area_percent_of_strongest": 3, "kinetic_energy_and_motion": "O 77%, S 22%; bends SO₄ groups"}, {"frequency_cm-1": 609, "symmetry": "Ag", "area_percent_of_strongest": 5, "kinetic_energy_and_motion": "O 77%, S 22%; bends SO₄ groups"}, {"frequency_cm-1": 609, "symmetry": "Bg", "area_percent_of_strongest": 5, "kinetic_energy_and_motion": "O 79%, S 20%; bends SO₄ groups"}, {"frequency_cm-1": 656, "symmetry": "Bg", "area_percent_of_strongest": "<1", "kinetic_energy_and_motion": "O 72%, S 28%; bends SO₄ groups"}, {"frequency_cm-1": 676, "symmetry": "Ag", "area_percent_of_strongest": 9, "kinetic_energy_and_motion": "O 77%, S 23%; bends SO₄ groups"}, {"frequency_cm-1": 989, "symmetry": "Bg", "area_percent_of_strongest": 1, "kinetic_energy_and_motion": "O 92%; stretches S–O"}, {"frequency_cm-1": 1004, "symmetry": "Ag", "area_percent_of_strongest": 100, "kinetic_energy_and_motion": "O 89%; stretches S–O"}, {"frequency_cm-1": 1030, "symmetry": "Ag", "area_percent_of_strongest": 53, "kinetic_energy_and_motion": "O 70%, S 30%; stretches S–O antisymmetrically"}, {"frequency_cm-1": 1064, "symmetry": "Bg", "area_percent_of_strongest": 9, "kinetic_energy_and_motion": "O 66%, S 33%; stretches S–O antisymmetrically"}, {"frequency_cm-1": 1100, "symmetry": "Ag", "area_percent_of_strongest": 17, "kinetic_energy_and_motion": "O 58%, S 42%; stretches S–O antisymmetrically"}, {"frequency_cm-1": 1106, "symmetry": "Bg", "area_percent_of_strongest": 19, "kinetic_energy_and_motion": "O 57%, S 43%; stretches S–O antisymmetrically"}, {"frequency_cm-1": 1251, "symmetry": "Bg", "area_percent_of_strongest": "<1", "kinetic_energy_and_motion": "O 56%, S 44%; stretches S–O antisymmetrically"}, {"frequency_cm-1": 1287, "symmetry": "Ag", "area_percent_of_strongest": 22, "kinetic_energy_and_motion": "O 55%, S 45%; stretches S–O antisymmetrically"}], "optical_modes_by_where_symmetry_allows_them": {"Raman": "17Ag + 19Bg", "infrared": "16Au + 17Bu"}, "mean_electronic_permittivity": 2.57}, "structure": {"cell": {"a": 8.791, "b": 5.081, "c": 7.591, "beta": 95.73}, "sites": [["Rb", "2e", 0, 0.1866, 0.25], ["Lu", "2f", 0.5, 0.1025, 0.25], ["S", "4g", 0.286, 0.3228, 0.8424], ["O", "4g", 0.1441, 0.3166, 0.9234], ["O", "4g", 0.2812, 0.1515, 0.6832], ["O", "4g", 0.3257, 0.4044, 0.2971], ["O", "4g", 0.4191, 0.2077, 0.9597]], "relaxed_in": "r²SCAN", "starting_structure": "a calculated one from the Materials Project"}, "ground_state": {"method": "r²SCAN", "program": "dft", "energy_above_hull_meV_per_atom": 0, "magnetic_order": "none"}, "notes_on_the_results": {"notes": ["In the vibration at 1004 cm⁻¹, with the largest move of an atom taken as 0.1 Å, the first-order changes of length include +0.02 to +0.13 Å for S–O (1.45 to 1.52 Å long, and changing most at 1.52), −0.09 to 0.00 Å for Lu–O (2.22 to 2.40 Å long, and changing most at 2.31) and −0.04 to 0.00 Å for Rb–O (2.97 to 3.09 Å long, and changing most at 2.97).", "For the three strongest lines, the sites with at least 15% of the kinetic energy are: O4 (58%) in the Ag line at 1004 cm⁻¹; O2 (36%), S (30%) and O3 (23%) in the Ag line at 1030 cm⁻¹; O2 (30%), O3 (25%) and S (20%) in the Ag line at 237 cm⁻¹. An element's sites are numbered in the structure's order.", "A separate calculation of its harmonic spectrum, by frozen waves, found no imaginary mode at its own wavevectors."]}, "run_times": {"this_property": ["r²SCAN DFPT Γ-point phonons, permittivity and Born charges with their ground state (24 atoms, 32 k-points, further k-points of its own for the field's response): 54 s on 16 vCPUs (AMD EPYC).", "r²SCAN DFPT Raman tensors and χ⁽²⁾ with their ground state (24 atoms, 12 k-points, 36-point k-mesh for the density and further k-points of its own for the field's response): 47 s on 16 vCPUs (Intel Xeon).", "Together these used 27 vCPU-minutes."]}}